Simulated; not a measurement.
{"material": "PdSn on BeTe(001)", "family": "metallic compounds on III–V and II–VI semiconductors", "design": {"semiconductor": "BeTe", "face": "(001)", "contact": "PdSn"}, "name": "PdSn on BeTe(001)", "semiconductor": "BeTe", "semiconductor_face": "(001)", "contact": "PdSn", "contact_structure": "relaxed from COD 9008938", "contact_space_group": "Pnma", "spin": "none, so any magnetic order is left out", "terminating_element": null, "segregated_element": null, "method": "Periodic cells of alternating semiconductor and contact, each with two interfaces and its own orientation of the contact, which takes the strain. The learned potential PET-MAD chose each cell's endings and arrangement. Our DFT code then relaxed all but the semiconductor's middle in r²SCAN (PAW, 480 eV). A barrier joins r²SCAN's Fermi level to the bulk's HSE06 band edges through the electrostatic potential in that middle, with spin–orbit coupling in the valence edge. It and the interface energy are means of the cell's two interfaces. The interface energy is against the bulk semiconductor and the strained contact, whose strain energy is the learned potential's, at the chemical potentials given, which are in the middle of any range that is left free, and against the pure element for any added atoms. That with no reservoir has each cell at the potentials that favour it least, of those that the two crystals allow. A relaxation has settled once its forces are under 0.12 eV/Å and the next step promises under 0.03 eV, or once they are under 0.35 eV/Å and two steps have gained under 0.03 eV.", "check_against_measurements": {"summary": "This method failed its comparison with measurements on such contacts. Against 47 published barriers of cleanly laid contacts on III–V crystals, nearly all pure metals and two on an antimony-covered face, it was 0.30 eV off (root mean square), and 0.19 eV too low on average. The difference between two contacts on one crystal was 0.22 eV off, which is worse than the 0.17 eV of predicting none, though the difference between two semiconductors under one metal did beat that. These compounds, the ordered alloys and interface energies are unchecked. So these values are this method's, and aren't known to be a real contact's.", "properties": {}}, "notes": ["every interface is clean and at 0 K; the search lets the outer 3 to 4 Å of each crystal mix, which for a reactive metal can take up most or all of the contact, as that may be only 11 Å thick", "the search is short and can miss the lowest arrangement, and the barriers have no image lowering or band bending", "the k-mesh is shifted to leave out the zone's centre, so states at a band's very edge aren't sampled; a negative barrier means that the Fermi level lies in the band, and its size is rough", "VASP supplied the band edges' small steps from the k-mesh to the true extrema, and the spin–orbit shift", "the comparison with measurements above has no II–VI crystal; in a separate one, electron barriers on ZnS, ZnTe and CdTe were nearly 0.4 eV too low"], "caution": "Some of these results are doubtful; see the notes after them.", "electron_barrier_eV": 1.8, "hole_barrier_eV": 0.61, "hse06_band_gap_eV": 2.41, "interface_energy_J_per_m2": 0.9, "interface_energy_with_no_reservoir_J_per_m2": 1.25, "values_are": "means over the cells", "cells_without_a_result": 0, "barrier_standard_error_eV": 0.08, "barrier_standard_error_is": "from the 0.14 eV by which such a contact's cells usually scatter", "chemical_potentials_against_the_elements_eV": {"Be": -0.47, "Te": -0.47, "Pd": -0.57, "Sn": -0.57}, "cells": [{"contact_face": "(001)", "contact_strains_percent": [1.9, -2.1], "area_angstrom2": 96.1, "formula": "Be48Pd33Sn30Te54", "electron_barrier_eV": 1.86, "hole_barrier_eV": 0.54, "interface_energy_J_per_m2": 0.88, "k_mesh": [4, 2, 1], "largest_force_eV_per_angstrom": 0.076, "relaxation_settled": true, "thickest_mixed_layer_angstrom": 0.0, "contact_atoms": 63, "contact_atoms_over_3.6_angstrom_from_the_semiconductors": 42, "structure_from_the_learned_potential": {"lattice_angstrom": [[8.005, 0.0, 0.0], [0.0, 12.007, 0.0], [-2.363, -5.253, 37.941]], "species": ["Sn", "Sn", "Sn", "Sn", "Sn", "Sn", "Sn", "Sn", "Pd", "Pd", "Pd", "Pd", "Pd", "Pd", "Pd", "Pd", "Sn", "Sn", "Te", "Te", "Te", "Te", "Te", "Te", "Be", "Be", "Be", "Be", "Be", "Be", "Te", "Te", "Te", "Te", "Te", "Te", "Be", "Be", "Be", "Be", "Be", "Be", "Te", "Te", "Te", "Te", "Te", "Te", "Be", "Be", "Be", "Be", "Be", "Be", "Te", "Te", "Te", "Te", "Te", "Te", "Be", "Be", "Be", "Be", "Be", "Be", "Te", "Te", "Te", "Te", "Te", "Te", "Be", "Be", "Be", "Be", "Be", "Be", "Te", "Te", "Te", "Te", "Te", "Te", "Be", "Be", "Be", "Be", "Be", "Be", "Te", "Te", "Te", "Te", "Te", "Te", "Be", "Be", "Be", "Be", "Be", "Be", "Te", "Te", "Te", "Te", "Te", "Te", "Be", "Be", "Be", "Be", "Be", "Be", "Te", "Te", "Te", "Te", "Te", "Te", "Pd", "Sn", "Sn", "Sn", "Sn", "Pd", "Pd", "Pd", "Pd", "Pd", "Pd", "Pd", "Pd", "Sn", "Sn", "Sn", "Sn", "Sn", "Sn", "Sn", "Sn", "Pd", "Pd", "Pd", "Pd", "Pd", "Pd", "Pd", "Pd", "Sn", "Sn", "Sn", "Sn", "Sn", "Sn", "Sn", "Sn", "Pd", "Pd", "Pd", "Pd", "Pd", "Pd", "Pd", "Pd"], "cartesian_positions_angstrom": [[4.358, 3.066, -16.067], [0.356, 3.06, -16.062], [0.334, 9.088, -15.908], [4.336, 9.097, -15.908], [2.303, 6.882, -14.748], [6.306, 6.882, -14.749], [6.372, 0.615, -14.774], [2.37, 0.61, -14.77], [4.354, 5.028, -14.232], [0.351, 5.028, -14.227], [4.362, 10.962, -14.096], [0.353, 10.959, -14.101], [4.388, 1.978, -13.639], [0.387, 1.976, -13.636], [4.265, 8.016, -13.352], [0.262, 8.017, -13.35], [6.408, 3.701, -12.915], [2.407, 3.703, -12.914], [4.101, 10.075, -11.548], [0.099, 10.078, -11.549], [0.027, 6.112, -11.428], [4.029, 6.112, -11.428], [3.903, 1.719, -11.035], [7.906, 1.719, -11.034], [2.066, 10.034, -10.102], [6.069, 10.033, -10.102], [6.015, 6.038, -9.982], [2.013, 6.038, -9.981], [5.904, 1.976, -9.721], [1.903, 1.977, -9.721], [2.029, 8.047, -8.581], [6.031, 8.047, -8.58], [2.0, 4.067, -8.484], [6.002, 4.067, -8.484], [5.991, 11.918, -8.432], [1.989, 11.919, -8.432], [0.02, 8.021, -7.13], [4.022, 8.021, -7.13], [8.005, 4.04, -7.067], [4.003, 4.04, -7.067], [7.995, 11.959, -7.035], [3.993, 11.958, -7.035], [4.003, 2.004, -5.674], [4.005, 6.032, -5.668], [4.002, 9.975, -5.641], [0.001, 2.004, -5.674], [0.003, 6.031, -5.668], [-0.001, 9.975, -5.641], [6.004, 10.006, -4.245], [6.004, 2.001, -4.245], [6.004, 6.004, -4.245], [2.001, 10.006, -4.245], [2.001, 2.001, -4.245], [2.001, 6.004, -4.245], [6.004, 12.007, -2.83], [6.004, 4.002, -2.83], [6.004, 8.005, -2.83], [2.001, 12.007, -2.83], [2.001, 4.002, -2.83], [2.001, 8.005, -2.83], [0.0, 8.005, -1.415], [0.0, 0.0, -1.415], [0.0, 4.002, -1.415], [4.002, 8.005, -1.415], [4.002, 0.0, -1.415], [4.002, 4.002, -1.415], [0.0, 10.006, 0.0], [0.0, 2.001, 0.0], [0.0, 6.004, 0.0], [4.002, 10.006, 0.0], [4.002, 2.001, 0.0], [4.002, 6.004, 0.0], [2.001, 6.004, 1.415], [2.001, 10.006, 1.415], [2.001, 2.001, 1.415], [6.004, 6.004, 1.415], [6.004, 10.006, 1.415], [6.004, 2.001, 1.415], [2.001, 8.005, 2.83], [2.001, 12.007, 2.83], [2.001, 4.002, 2.83], [6.004, 8.005, 2.83], [6.004, 12.007, 2.83], [6.004, 4.002, 2.83], [4.002, 4.002, 4.245], [4.002, 8.005, 4.245], [4.002, 0.0, 4.245], [8.005, 4.002, 4.245], [8.005, 8.005, 4.245], [8.005, 0.0, 4.245], [3.998, 6.0, 5.65], [3.995, 10.015, 5.657], [3.996, 1.992, 5.673], [0.003, 6.0, 5.65], [0.003, 10.015, 5.657], [8.009, 1.991, 5.674], [6.002, 6.003, 7.051], [6.0, 10.021, 7.059], [2.0, 6.016, 7.07], [6.002, 1.985, 7.084], [1.998, 10.031, 7.088], [2.0, 1.96, 7.112], [5.999, 8.008, 8.438], [1.997, 8.024, 8.47], [2.002, 3.998, 8.482], [6.004, 4.004, 8.482], [5.997, -0.011, 8.519], [1.996, 11.981, 8.588], [7.99, 8.031, 9.863], [4.006, 8.025, 9.864], [3.995, 4.008, 9.898], [0.008, 4.012, 9.898], [7.96, 11.956, 10.009], [4.033, 11.952, 10.011], [8.01, 6.03, 11.243], [3.989, 6.024, 11.244], [7.954, 2.032, 11.332], [4.055, 2.027, 11.335], [7.821, 9.917, 11.414], [4.166, 9.911, 11.416], [1.99, 10.163, 12.911], [1.991, 0.794, 13.275], [1.992, 6.916, 13.39], [5.996, 6.754, 13.42], [5.994, 0.726, 13.536], [7.9, 8.66, 14.107], [4.086, 8.66, 14.105], [8.017, 2.507, 14.092], [3.963, 2.507, 14.094], [0.082, 11.586, 14.89], [3.955, 5.615, 14.876], [0.024, 5.613, 14.878], [3.898, 11.587, 14.89], [5.99, 3.838, 15.295], [1.989, 3.825, 15.37], [5.991, 9.902, 15.478], [1.991, 9.79, 15.571], [7.966, 7.551, 16.65], [4.017, 7.55, 16.649], [8.002, 1.553, 16.635], [3.981, 1.553, 16.636], [1.988, 11.769, 17.374], [1.987, 5.737, 17.271], [5.992, 11.778, 17.338], [5.989, 5.699, 17.255], [1.991, 8.73, 18.072], [1.988, 2.748, 18.037], [5.992, 8.765, 18.068], [5.99, 2.739, 18.01], [7.991, 10.56, 18.726], [7.99, 4.52, 18.643], [3.993, 10.561, 18.726], [3.989, 4.52, 18.643], [1.988, 0.878, 19.962], [1.985, 6.794, 19.904], [5.991, 0.888, 19.948], [5.988, 6.806, 19.885], [7.988, 2.658, 20.562], [7.999, 8.592, 20.499], [3.979, 2.658, 20.562], [3.993, 8.593, 20.499], [7.991, 11.67, 21.351], [7.973, 5.577, 21.252], [4.003, 11.67, 21.351], [3.986, 5.577, 21.252]]}, "structure_relaxed_in_r2scan": {"lattice_angstrom": [[8.005, 0.0, 0.0], [0.0, 12.007, 0.0], [-2.35, -5.261, 37.931]], "species": ["Sn", "Sn", "Sn", "Sn", "Sn", "Sn", "Sn", "Sn", "Pd", "Pd", "Pd", "Pd", "Pd", "Pd", "Pd", "Pd", "Sn", "Sn", "Te", "Te", "Te", "Te", "Te", "Te", "Be", "Be", "Be", "Be", "Be", "Be", "Te", "Te", "Te", "Te", "Te", "Te", "Be", "Be", "Be", "Be", "Be", "Be", "Te", "Te", "Te", "Te", "Te", "Te", "Be", "Be", "Be", "Be", "Be", "Be", "Te", "Te", "Te", "Te", "Te", "Te", "Be", "Be", "Be", "Be", "Be", "Be", "Te", "Te", "Te", "Te", "Te", "Te", "Be", "Be", "Be", "Be", "Be", "Be", "Te", "Te", "Te", "Te", "Te", "Te", "Be", "Be", "Be", "Be", "Be", "Be", "Te", "Te", "Te", "Te", "Te", "Te", "Be", "Be", "Be", "Be", "Be", "Be", "Te", "Te", "Te", "Te", "Te", "Te", "Be", "Be", "Be", "Be", "Be", "Be", "Te", "Te", "Te", "Te", "Te", "Te", "Pd", "Sn", "Sn", "Sn", "Sn", "Pd", "Pd", "Pd", "Pd", "Pd", "Pd", "Pd", "Pd", "Sn", "Sn", "Sn", "Sn", "Sn", "Sn", "Sn", "Sn", "Pd", "Pd", "Pd", "Pd", "Pd", "Pd", "Pd", "Pd", "Sn", "Sn", "Sn", "Sn", "Sn", "Sn", "Sn", "Sn", "Pd", "Pd", "Pd", "Pd", "Pd", "Pd", "Pd", "Pd"], "cartesian_positions_angstrom": [[4.344, 3.104, -16.042], [0.345, 3.102, -16.045], [0.337, 9.09, -15.931], [4.339, 9.092, -15.924], [2.303, 6.887, -14.732], [6.306, 6.891, -14.733], [6.391, 0.572, -14.718], [2.39, 0.574, -14.722], [4.343, 5.061, -14.176], [0.338, 5.058, -14.17], [4.394, 10.913, -14.078], [0.391, 10.911, -14.083], [4.393, 1.953, -13.658], [0.392, 1.955, -13.659], [4.27, 8.03, -13.343], [0.27, 8.03, -13.342], [6.405, 3.635, -12.906], [2.408, 3.638, -12.901], [4.108, 10.091, -11.548], [0.105, 10.087, -11.554], [0.03, 6.093, -11.454], [4.032, 6.094, -11.452], [3.897, 1.71, -11.018], [7.897, 1.723, -11.019], [2.071, 10.052, -10.095], [6.074, 10.052, -10.094], [6.021, 6.03, -10.001], [2.02, 6.03, -10.001], [5.903, 1.995, -9.706], [1.903, 1.999, -9.709], [2.025, 8.047, -8.6], [6.029, 8.046, -8.6], [1.992, 4.078, -8.475], [5.994, 4.077, -8.475], [5.984, 11.929, -8.433], [1.98, 11.931, -8.434], [0.017, 8.019, -7.14], [4.02, 8.019, -7.141], [7.997, 4.047, -7.062], [3.995, 4.047, -7.062], [7.989, 11.964, -7.035], [3.986, 11.964, -7.037], [4.002, 2.008, -5.674], [4.004, 6.039, -5.668], [4.0, 9.976, -5.65], [-0.001, 2.009, -5.673], [0.001, 6.038, -5.668], [-0.002, 9.976, -5.65], [6.004, 10.006, -4.245], [6.004, 2.001, -4.245], [6.004, 6.004, -4.245], [2.001, 10.006, -4.245], [2.001, 2.001, -4.245], [2.001, 6.004, -4.245], [6.004, 12.007, -2.83], [6.004, 4.002, -2.83], [6.004, 8.005, -2.83], [2.001, 12.007, -2.83], [2.001, 4.002, -2.83], [2.001, 8.005, -2.83], [0.0, 8.005, -1.415], [0.0, 0.0, -1.415], [0.0, 4.002, -1.415], [4.002, 8.005, -1.415], [4.002, 0.0, -1.415], [4.002, 4.002, -1.415], [0.0, 10.006, 0.0], [0.0, 2.001, 0.0], [0.0, 6.004, 0.0], [4.002, 10.006, 0.0], [4.002, 2.001, 0.0], [4.002, 6.004, 0.0], [2.001, 6.004, 1.415], [2.001, 10.006, 1.415], [2.001, 2.001, 1.415], [6.004, 6.004, 1.415], [6.004, 10.006, 1.415], [6.004, 2.001, 1.415], [2.001, 8.005, 2.83], [2.001, 12.007, 2.83], [2.001, 4.002, 2.83], [6.004, 8.005, 2.83], [6.004, 12.007, 2.83], [6.004, 4.002, 2.83], [4.002, 4.002, 4.245], [4.002, 8.005, 4.245], [4.002, 0.0, 4.245], [8.005, 4.002, 4.245], [8.005, 8.005, 4.245], [8.005, 0.0, 4.245], [4.002, 6.004, 5.653], [4.0, 10.01, 5.666], [4.0, 1.987, 5.677], [-0.001, 6.004, 5.653], [-0.001, 10.01, 5.666], [8.006, 1.987, 5.677], [6.002, 6.01, 7.062], [6.001, 10.009, 7.082], [2.0, 6.007, 7.061], [6.002, 1.974, 7.098], [1.999, 10.013, 7.09], [2.0, 1.955, 7.109], [6.001, 8.004, 8.48], [1.999, 8.002, 8.472], [2.003, 3.996, 8.464], [6.005, 4.004, 8.475], [6.0, -0.026, 8.55], [1.997, 11.968, 8.578], [8.017, 8.007, 9.89], [3.983, 8.008, 9.891], [3.992, 4.015, 9.864], [0.015, 4.015, 9.864], [7.985, 11.948, 10.015], [4.012, 11.949, 10.016], [8.002, 5.998, 11.27], [4.0, 5.999, 11.27], [7.959, 2.039, 11.304], [4.042, 2.04, 11.304], [7.85, 9.904, 11.427], [4.146, 9.905, 11.43], [1.993, 10.274, 12.92], [1.992, 0.903, 13.277], [1.994, 6.91, 13.366], [5.994, 6.842, 13.47], [5.994, 0.772, 13.517], [7.98, 8.663, 14.098], [4.013, 8.663, 14.094], [7.977, 2.514, 14.109], [4.007, 2.515, 14.11], [0.056, 11.573, 14.792], [3.948, 5.654, 14.836], [0.031, 5.657, 14.836], [3.928, 11.575, 14.79], [5.992, 3.901, 15.258], [1.988, 3.855, 15.288], [5.995, 9.915, 15.442], [1.995, 9.852, 15.576], [7.987, 7.536, 16.653], [4.0, 7.537, 16.649], [7.999, 1.49, 16.611], [3.988, 1.491, 16.612], [1.995, 11.777, 17.418], [1.986, 5.726, 17.293], [5.996, 11.763, 17.369], [5.99, 5.718, 17.284], [1.993, 8.725, 18.052], [1.988, 2.744, 17.929], [5.992, 8.75, 18.019], [5.99, 2.738, 17.932], [7.988, 10.543, 18.728], [7.992, 4.507, 18.632], [4.003, 10.546, 18.733], [3.987, 4.507, 18.633], [2.001, 0.913, 19.942], [1.986, 6.803, 19.9], [6.001, 0.906, 19.924], [5.987, 6.817, 19.882], [7.998, 2.658, 20.54], [7.999, 8.598, 20.519], [3.998, 2.658, 20.541], [3.992, 8.599, 20.524], [8.007, 11.685, 21.338], [7.984, 5.577, 21.246], [4.012, 11.685, 21.34], [3.987, 5.577, 21.246]]}}, {"contact_face": "(010)", "contact_strains_percent": [3.2, -2.0], "area_angstrom2": 80.1, "formula": "Be40Pd31Sn32Te45", "electron_barrier_eV": 1.75, "hole_barrier_eV": 0.65, "interface_energy_J_per_m2": 0.99, "rough_electron_barriers_at_the_semiconductors_upper_and_lower_faces_from_the_field_in_its_middle_eV": [1.87, 1.63], "k_mesh": [4, 4, 1], "largest_force_eV_per_angstrom": 0.051, "relaxation_settled": true, "thickest_mixed_layer_angstrom": 0.0, "contact_atoms": 63, "contact_atoms_over_3.6_angstrom_from_the_semiconductors": 48, "structure_from_the_learned_potential": {"lattice_angstrom": [[4.002, 8.005, 0.0], [-8.005, 4.002, 0.0], [-1.977, -0.618, 40.881]], "species": ["Pd", "Sn", "Sn", "Sn", "Pd", "Sn", "Pd", "Pd", "Sn", "Sn", "Pd", "Pd", "Sn", "Sn", "Pd", "Te", "Te", "Te", "Te", "Te", "Be", "Be", "Be", "Be", "Be", "Te", "Te", "Te", "Te", "Te", "Be", "Be", "Be", "Be", "Be", "Te", "Te", "Te", "Te", "Te", "Be", "Be", "Be", "Be", "Be", "Te", "Te", "Te", "Te", "Te", "Be", "Be", "Be", "Be", "Be", "Te", "Te", "Te", "Te", "Te", "Be", "Be", "Be", "Be", "Be", "Te", "Te", "Te", "Te", "Te", "Be", "Be", "Be", "Be", "Be", "Te", "Te", "Te", "Te", "Te", "Be", "Be", "Be", "Be", "Be", "Te", "Te", "Te", "Te", "Te", "Be", "Be", "Be", "Be", "Be", "Te", "Te", "Te", "Te", "Te", "Pd", "Sn", "Pd", "Sn", "Sn", "Sn", "Pd", "Pd", "Sn", "Sn", "Pd", "Pd", "Pd", "Sn", "Pd", "Sn", "Pd", "Pd", "Pd", "Pd", "Sn", "Sn", "Sn", "Sn", "Sn", "Sn", "Sn", "Sn", "Pd", "Pd", "Pd", "Pd", "Pd", "Pd", "Pd", "Pd", "Sn", "Sn", "Sn", "Sn", "Sn", "Sn", "Sn", "Sn", "Pd", "Pd", "Pd", "Pd"], "cartesian_positions_angstrom": [[0.192, 1.786, -15.673], [3.061, 7.334, -15.553], [-3.057, 5.439, -15.499], [0.595, 4.632, -15.505], [-2.805, 1.486, -15.504], [-1.24, 10.568, -15.405], [-5.127, 7.307, -15.408], [-1.488, 7.877, -15.224], [-6.031, 5.153, -13.852], [-1.289, 2.898, -13.681], [-1.063, 5.551, -13.691], [-3.752, 3.853, -13.386], [-3.531, 8.027, -13.415], [0.523, 7.849, -13.28], [3.385, 8.267, -13.146], [-4.014, 10.175, -11.496], [-0.027, 10.026, -11.368], [-3.871, 5.918, -11.377], [0.029, 5.756, -11.222], [-0.055, 2.047, -11.158], [-2.041, 10.054, -10.004], [2.076, 5.957, -9.961], [-5.9, 6.025, -9.933], [-2.097, 1.996, -9.847], [-1.945, 6.009, -9.854], [-2.012, 8.051, -8.533], [-5.995, 4.013, -8.528], [1.992, 7.965, -8.507], [-5.95, 7.998, -8.499], [-2.027, 4.002, -8.443], [-0.005, 0.007, -7.093], [-0.011, 8.0, -7.091], [0.014, 3.997, -7.079], [-3.975, 8.012, -7.062], [-4.02, 4.003, -7.048], [-0.002, 9.996, -5.662], [-4.003, 6.008, -5.655], [-3.997, 10.015, -5.663], [0.006, 1.998, -5.668], [-0.003, 6.0, -5.668], [2.001, 6.004, -4.245], [-2.001, 2.001, -4.245], [-2.001, 6.004, -4.245], [-2.001, 10.006, -4.245], [-6.004, 6.004, -4.245], [2.001, 8.005, -2.83], [-2.001, 4.002, -2.83], [-2.001, 8.005, -2.83], [-6.004, 4.002, -2.83], [-6.004, 8.005, -2.83], [-4.002, 8.005, -1.415], [0.0, 0.0, -1.415], [0.0, 4.002, -1.415], [0.0, 8.005, -1.415], [-4.002, 4.002, -1.415], [-4.002, 10.006, 0.0], [0.0, 2.001, 0.0], [0.0, 6.004, 0.0], [0.0, 10.006, 0.0], [-4.002, 6.004, 0.0], [-2.001, 6.004, 1.415], [-2.001, 10.006, 1.415], [-6.004, 6.004, 1.415], [2.001, 6.004, 1.415], [-2.001, 2.001, 1.415], [-2.001, 8.005, 2.83], [-6.004, 4.002, 2.83], [-6.004, 8.005, 2.83], [2.001, 8.005, 2.83], [-2.001, 4.002, 2.83], [0.0, 4.002, 4.245], [0.0, 8.005, 4.245], [-4.002, 4.002, 4.245], [-4.002, 8.005, 4.245], [4.002, 8.005, 4.245], [-0.01, 6.008, 5.66], [0.002, 10.006, 5.659], [-3.997, 6.0, 5.662], [-4.006, 10.009, 5.662], [-0.001, 1.991, 5.659], [-6.001, 5.982, 7.07], [-2.0, 10.015, 7.074], [1.988, 6.024, 7.072], [-2.002, 1.996, 7.078], [-2.003, 6.003, 7.097], [1.961, 3.997, 8.446], [-2.013, 8.025, 8.496], [2.0, 8.015, 8.515], [-5.964, 3.992, 8.52], [-1.984, 3.982, 8.51], [-4.069, 8.065, 9.856], [-7.952, 4.036, 9.933], [0.025, 3.964, 9.949], [-0.028, 8.033, 9.952], [-3.956, 3.97, 9.978], [-4.326, 10.048, 11.214], [-3.93, 6.06, 11.222], [-0.155, 5.977, 11.327], [0.048, 1.988, 11.401], [0.023, 9.973, 11.438], [-1.922, 1.722, 13.298], [-1.473, 4.419, 13.75], [-3.197, 6.85, 13.723], [1.268, 6.999, 13.696], [-5.242, 5.016, 13.702], [-3.204, 9.559, 13.733], [0.81, 2.881, 13.862], [-0.695, 8.85, 13.836], [-5.212, 7.783, 15.443], [-0.079, 1.086, 15.505], [3.12, 6.559, 15.6], [-5.907, 3.125, 15.561], [0.427, 5.135, 15.601], [-3.307, 2.188, 15.642], [-3.202, 4.912, 15.758], [-1.485, 7.133, 15.723], [1.042, 2.832, 17.477], [-0.819, 8.905, 17.634], [-3.65, 7.104, 17.598], [-1.703, 1.159, 17.647], [-5.146, 4.784, 17.61], [1.122, 6.787, 17.578], [-1.352, 3.998, 17.502], [-3.306, 9.869, 17.641], [-1.631, 7.127, 19.515], [0.316, 1.189, 19.529], [-5.31, 8.011, 19.5], [-3.308, 2.109, 19.572], [0.255, 5.077, 19.512], [-5.798, 3.073, 19.608], [-3.034, 4.85, 19.484], [3.014, 6.842, 19.568], [1.093, 2.915, 21.499], [-0.898, 8.843, 21.452], [-3.638, 7.127, 21.486], [-1.681, 1.11, 21.472], [-5.022, 4.874, 21.444], [1.025, 6.764, 21.527], [-1.384, 3.959, 21.485], [-3.393, 9.847, 21.503], [-1.66, 7.174, 23.474], [0.295, 1.147, 23.389], [-5.244, 7.918, 23.614], [-3.364, 2.126, 23.339], [0.286, 5.012, 23.476], [-5.804, 3.114, 23.335], [-3.07, 4.9, 23.432], [3.057, 6.796, 23.48]]}, "structure_relaxed_in_r2scan": {"lattice_angstrom": [[4.002, 8.005, 0.0], [-8.005, 4.002, 0.0], [-2.017, -0.55, 40.883]], "species": ["Pd", "Sn", "Sn", "Sn", "Pd", "Sn", "Pd", "Pd", "Sn", "Sn", "Pd", "Pd", "Sn", "Sn", "Pd", "Te", "Te", "Te", "Te", "Te", "Be", "Be", "Be", "Be", "Be", "Te", "Te", "Te", "Te", "Te", "Be", "Be", "Be", "Be", "Be", "Te", "Te", "Te", "Te", "Te", "Be", "Be", "Be", "Be", "Be", "Te", "Te", "Te", "Te", "Te", "Be", "Be", "Be", "Be", "Be", "Te", "Te", "Te", "Te", "Te", "Be", "Be", "Be", "Be", "Be", "Te", "Te", "Te", "Te", "Te", "Be", "Be", "Be", "Be", "Be", "Te", "Te", "Te", "Te", "Te", "Be", "Be", "Be", "Be", "Be", "Te", "Te", "Te", "Te", "Te", "Be", "Be", "Be", "Be", "Be", "Te", "Te", "Te", "Te", "Te", "Pd", "Sn", "Pd", "Sn", "Sn", "Sn", "Pd", "Pd", "Sn", "Sn", "Pd", "Pd", "Pd", "Sn", "Pd", "Sn", "Pd", "Pd", "Pd", "Pd", "Sn", "Sn", "Sn", "Sn", "Sn", "Sn", "Sn", "Sn", "Pd", "Pd", "Pd", "Pd", "Pd", "Pd", "Pd", "Pd", "Sn", "Sn", "Sn", "Sn", "Sn", "Sn", "Sn", "Sn", "Pd", "Pd", "Pd", "Pd"], "cartesian_positions_angstrom": [[0.216, 1.73, -15.646], [3.082, 7.289, -15.559], [-3.029, 5.427, -15.52], [0.639, 4.577, -15.486], [-2.738, 1.407, -15.458], [-1.177, 10.559, -15.397], [-5.078, 7.293, -15.438], [-1.488, 7.885, -15.204], [-5.999, 5.14, -13.85], [-1.277, 2.904, -13.681], [-1.043, 5.545, -13.706], [-3.732, 3.864, -13.354], [-3.556, 8.022, -13.404], [0.488, 7.852, -13.225], [3.364, 8.245, -13.142], [-4.017, 10.173, -11.496], [-0.032, 10.038, -11.346], [-3.878, 5.936, -11.356], [0.018, 5.772, -11.201], [-0.105, 2.047, -11.158], [-2.047, 10.071, -9.991], [2.062, 5.983, -9.953], [-5.923, 6.022, -9.952], [-2.107, 2.003, -9.83], [-1.956, 6.01, -9.845], [-2.02, 8.057, -8.524], [-6.003, 4.026, -8.52], [1.983, 7.976, -8.492], [-5.966, 8.0, -8.512], [-2.029, 4.009, -8.435], [-0.009, 0.011, -7.09], [-0.016, 8.003, -7.085], [0.011, 3.998, -7.08], [-3.987, 8.013, -7.073], [-4.024, 4.01, -7.049], [-0.005, 10.002, -5.659], [-4.006, 6.014, -5.655], [-4.001, 10.016, -5.666], [0.005, 2.001, -5.665], [-0.005, 6.002, -5.668], [2.001, 6.004, -4.245], [-2.001, 2.001, -4.245], [-2.001, 6.004, -4.245], [-2.001, 10.006, -4.245], [-6.004, 6.004, -4.245], [2.001, 8.005, -2.83], [-2.001, 4.002, -2.83], [-2.001, 8.005, -2.83], [-6.004, 4.002, -2.83], [-6.004, 8.005, -2.83], [-4.002, 8.005, -1.415], [0.0, 0.0, -1.415], [0.0, 4.002, -1.415], [0.0, 8.005, -1.415], [-4.002, 4.002, -1.415], [-4.002, 10.006, 0.0], [0.0, 2.001, 0.0], [0.0, 6.004, 0.0], [0.0, 10.006, 0.0], [-4.002, 6.004, 0.0], [-2.001, 6.004, 1.415], [-2.001, 10.006, 1.415], [-6.004, 6.004, 1.415], [2.001, 6.004, 1.415], [-2.001, 2.001, 1.415], [-2.001, 8.005, 2.83], [-6.004, 4.002, 2.83], [-6.004, 8.005, 2.83], [2.001, 8.005, 2.83], [-2.001, 4.002, 2.83], [0.0, 4.002, 4.245], [0.0, 8.005, 4.245], [-4.002, 4.002, 4.245], [-4.002, 8.005, 4.245], [4.002, 8.005, 4.245], [-0.014, 6.008, 5.656], [-0.003, 10.006, 5.66], [-4.004, 6.0, 5.663], [-4.007, 10.006, 5.658], [-0.001, 1.989, 5.66], [-6.004, 5.978, 7.079], [-2.007, 10.008, 7.076], [1.985, 6.014, 7.063], [-2.003, 1.988, 7.076], [-2.009, 6.0, 7.091], [1.954, 3.998, 8.446], [-2.024, 8.016, 8.493], [1.993, 7.997, 8.503], [-5.979, 3.982, 8.526], [-1.994, 3.98, 8.498], [-4.081, 8.047, 9.848], [-7.984, 4.017, 9.93], [0.005, 3.968, 9.938], [-0.032, 8.004, 9.927], [-3.952, 3.958, 9.963], [-4.32, 10.021, 11.216], [-4.03, 6.033, 11.202], [-0.208, 5.968, 11.325], [0.047, 1.994, 11.373], [0.016, 9.933, 11.398], [-1.937, 1.746, 13.232], [-1.455, 4.433, 13.777], [-3.141, 6.836, 13.701], [1.292, 6.977, 13.651], [-5.257, 5.061, 13.731], [-3.146, 9.555, 13.713], [0.775, 2.886, 13.865], [-0.642, 8.84, 13.817], [-5.183, 7.787, 15.417], [-0.056, 1.098, 15.538], [3.133, 6.567, 15.589], [-5.91, 3.126, 15.546], [0.468, 5.135, 15.604], [-3.297, 2.193, 15.629], [-3.215, 4.922, 15.758], [-1.47, 7.124, 15.71], [1.063, 2.845, 17.487], [-0.805, 8.893, 17.625], [-3.646, 7.113, 17.586], [-1.711, 1.17, 17.659], [-5.137, 4.783, 17.596], [1.143, 6.778, 17.585], [-1.34, 4.008, 17.49], [-3.3, 9.877, 17.624], [-1.653, 7.141, 19.512], [0.321, 1.197, 19.52], [-5.311, 8.014, 19.498], [-3.335, 2.105, 19.566], [0.239, 5.105, 19.536], [-5.826, 3.095, 19.601], [-3.003, 4.832, 19.493], [3.016, 6.825, 19.579], [1.131, 2.904, 21.496], [-0.9, 8.839, 21.462], [-3.63, 7.141, 21.495], [-1.663, 1.152, 21.443], [-4.988, 4.863, 21.443], [1.04, 6.797, 21.534], [-1.368, 3.963, 21.499], [-3.386, 9.869, 21.522], [-1.659, 7.182, 23.511], [0.276, 1.172, 23.4], [-5.242, 7.962, 23.584], [-3.362, 2.112, 23.344], [0.271, 5.031, 23.468], [-5.794, 3.132, 23.357], [-3.065, 4.892, 23.436], [3.073, 6.808, 23.507]]}}, {"contact_face": "(011)", "contact_strains_percent": [5.9, -2.1], "area_angstrom2": 96.1, "formula": "Be48Pd33Sn30Te54", "electron_barrier_eV": 1.77, "hole_barrier_eV": 0.64, "interface_energy_J_per_m2": 0.85, "rough_electron_barriers_at_the_semiconductors_upper_and_lower_faces_from_the_field_in_its_middle_eV": [1.83, 1.72], "k_mesh": [4, 2, 1], "largest_force_eV_per_angstrom": 0.079, "relaxation_settled": true, "thickest_mixed_layer_angstrom": 0.0, "contact_atoms": 63, "contact_atoms_over_3.6_angstrom_from_the_semiconductors": 42, "structure_from_the_learned_potential": {"lattice_angstrom": [[8.005, 0.0, 0.0], [0.0, 12.007, 0.0], [-2.338, 5.694, 37.984]], "species": ["Sn", "Sn", "Sn", "Sn", "Pd", "Pd", "Pd", "Pd", "Pd", "Pd", "Pd", "Pd", "Sn", "Sn", "Te", "Te", "Te", "Te", "Te", "Te", "Be", "Be", "Be", "Be", "Be", "Be", "Te", "Te", "Te", "Te", "Te", "Te", "Be", "Be", "Be", "Be", "Be", "Be", "Te", "Te", "Te", "Te", "Te", "Te", "Be", "Be", "Be", "Be", "Be", "Be", "Te", "Te", "Te", "Te", "Te", "Te", "Be", "Be", "Be", "Be", "Be", "Be", "Te", "Te", "Te", "Te", "Te", "Te", "Be", "Be", "Be", "Be", "Be", "Be", "Te", "Te", "Te", "Te", "Te", "Te", "Be", "Be", "Be", "Be", "Be", "Be", "Te", "Te", "Te", "Te", "Te", "Te", "Be", "Be", "Be", "Be", "Be", "Be", "Te", "Te", "Te", "Te", "Te", "Te", "Be", "Be", "Be", "Be", "Be", "Be", "Te", "Te", "Te", "Te", "Te", "Te", "Pd", "Sn", "Sn", "Sn", "Sn", "Pd", "Pd", "Pd", "Pd", "Pd", "Pd", "Pd", "Pd", "Sn", "Sn", "Sn", "Sn", "Sn", "Sn", "Sn", "Sn", "Pd", "Pd", "Pd", "Pd", "Pd", "Pd", "Pd", "Pd", "Sn", "Sn", "Sn", "Sn", "Sn", "Sn", "Sn", "Sn", "Pd", "Pd", "Pd", "Pd", "Pd", "Pd", "Pd", "Pd", "Sn", "Sn", "Sn", "Sn"], "cartesian_positions_angstrom": [[2.198, 1.224, -14.82], [6.254, 6.803, -14.92], [6.219, 0.646, -14.649], [2.272, 7.746, -14.433], [0.578, 5.614, -13.954], [4.491, 2.644, -14.026], [0.377, 11.968, -13.273], [4.752, 8.731, -13.841], [-0.065, 2.68, -13.988], [3.947, 5.718, -13.837], [4.008, 11.837, -13.338], [-0.138, 8.299, -13.347], [2.275, 3.838, -12.928], [6.237, 4.402, -12.927], [0.054, 10.089, -11.4], [4.07, 9.885, -11.466], [7.936, 6.359, -11.303], [4.028, 1.724, -11.347], [3.912, 6.289, -11.19], [8.043, 1.84, -11.3], [2.054, 9.957, -10.014], [6.024, 10.039, -10.004], [5.928, 6.091, -9.877], [2.025, 1.92, -9.908], [1.931, 6.03, -9.861], [6.02, 1.959, -9.923], [6.004, 4.009, -8.553], [1.991, 3.969, -8.535], [2.034, 11.939, -8.5], [6.013, 11.989, -8.492], [6.006, 8.077, -8.463], [1.981, 8.032, -8.46], [3.998, 8.03, -7.058], [0.019, 11.99, -7.081], [7.998, 3.985, -7.098], [4.002, 4.005, -7.104], [4.015, 11.996, -7.064], [-0.01, 8.028, -7.043], [4.004, 2.005, -5.674], [4.005, 6.003, -5.675], [4.003, 10.012, -5.641], [0.002, 1.991, -5.672], [-0.001, 5.993, -5.674], [0.0, 10.015, -5.64], [6.004, 10.006, -4.245], [6.004, 2.001, -4.245], [6.004, 6.004, -4.245], [2.001, 10.006, -4.245], [2.001, 2.001, -4.245], [2.001, 6.004, -4.245], [6.004, 12.007, -2.83], [6.004, 4.002, -2.83], [6.004, 8.005, -2.83], [2.001, 12.007, -2.83], [2.001, 4.002, -2.83], [2.001, 8.005, -2.83], [0.0, 8.005, -1.415], [0.0, 0.0, -1.415], [0.0, 4.002, -1.415], [4.002, 8.005, -1.415], [4.002, 0.0, -1.415], [4.002, 4.002, -1.415], [0.0, 10.006, 0.0], [0.0, 2.001, 0.0], [0.0, 6.004, 0.0], [4.002, 10.006, 0.0], [4.002, 2.001, 0.0], [4.002, 6.004, 0.0], [2.001, 6.004, 1.415], [2.001, 10.006, 1.415], [2.001, 2.001, 1.415], [6.004, 6.004, 1.415], [6.004, 10.006, 1.415], [6.004, 2.001, 1.415], [2.001, 8.005, 2.83], [2.001, 12.007, 2.83], [2.001, 4.002, 2.83], [6.004, 8.005, 2.83], [6.004, 12.007, 2.83], [6.004, 4.002, 2.83], [4.002, 4.002, 4.245], [4.002, 8.005, 4.245], [4.002, 0.0, 4.245], [8.005, 4.002, 4.245], [8.005, 8.005, 4.245], [8.005, 0.0, 4.245], [4.005, 6.008, 5.67], [4.006, 9.996, 5.654], [4.008, 2.003, 5.654], [-0.006, 6.009, 5.666], [-0.01, 10.002, 5.661], [8.002, 2.0, 5.66], [2.001, 9.998, 7.056], [2.005, 2.0, 7.059], [1.996, 6.014, 7.076], [6.002, 1.979, 7.081], [6.004, 6.04, 7.1], [5.993, 9.993, 7.09], [2.022, -0.006, 8.452], [6.009, 4.005, 8.481], [1.986, 8.01, 8.499], [2.01, 4.001, 8.49], [5.984, 11.983, 8.504], [5.99, 8.026, 8.563], [0.023, 11.936, 9.844], [3.952, 8.051, 9.97], [8.002, 3.973, 9.89], [4.024, 4.019, 9.91], [3.98, 11.998, 9.944], [0.016, 8.052, 9.976], [7.968, 1.923, 11.208], [3.942, 6.0, 11.32], [3.984, 2.041, 11.317], [8.026, 5.965, 11.334], [3.804, 10.042, 11.414], [0.176, 10.056, 11.402], [5.993, 9.981, 12.907], [6.102, 0.835, 13.324], [6.012, 7.214, 13.222], [1.777, 1.211, 13.447], [1.821, 7.133, 13.537], [-0.168, 5.412, 14.187], [4.082, 2.427, 14.159], [0.127, 11.215, 14.241], [3.938, 8.566, 14.381], [3.751, 11.44, 14.19], [7.814, 2.398, 14.918], [7.822, 8.378, 14.959], [3.968, 5.572, 14.131], [1.997, 4.0, 15.235], [5.807, 4.101, 15.424], [1.981, 9.916, 15.626], [5.839, 10.117, 15.61], [-0.076, 0.42, 16.67], [-0.098, 6.383, 16.697], [3.896, 0.987, 16.45], [3.944, 6.984, 16.54], [6.125, 2.312, 17.478], [6.226, 8.33, 17.634], [2.224, 5.279, 17.74], [2.236, 11.378, 17.914], [5.564, 11.402, 17.945], [5.622, 5.291, 17.916], [1.675, 2.34, 17.474], [1.515, 8.312, 17.768], [3.89, 3.405, 18.756], [3.882, 9.383, 18.77], [-0.085, 3.944, 18.702], [-0.119, 10.233, 18.893], [1.799, 1.043, 19.994], [1.921, 6.708, 19.988], [5.875, 1.145, 20.016], [5.787, 7.032, 19.972], [-0.135, 2.586, 21.109], [-0.026, 8.317, 20.752], [4.007, 5.236, 20.803], [3.911, 11.385, 20.548], [7.826, 11.689, 21.407], [7.646, 5.355, 20.984], [3.739, 2.458, 21.332], [3.781, 8.221, 21.388], [5.82, 3.854, 22.621], [5.888, 9.868, 21.815], [1.798, 4.18, 22.264], [1.872, 10.031, 21.88]]}, "structure_relaxed_in_r2scan": {"lattice_angstrom": [[8.005, 0.0, 0.0], [0.0, 12.007, 0.0], [-2.28, 5.711, 38.002]], "species": ["Sn", "Sn", "Sn", "Sn", "Pd", "Pd", "Pd", "Pd", "Pd", "Pd", "Pd", "Pd", "Sn", "Sn", "Te", "Te", "Te", "Te", "Te", "Te", "Be", "Be", "Be", "Be", "Be", "Be", "Te", "Te", "Te", "Te", "Te", "Te", "Be", "Be", "Be", "Be", "Be", "Be", "Te", "Te", "Te", "Te", "Te", "Te", "Be", "Be", "Be", "Be", "Be", "Be", "Te", "Te", "Te", "Te", "Te", "Te", "Be", "Be", "Be", "Be", "Be", "Be", "Te", "Te", "Te", "Te", "Te", "Te", "Be", "Be", "Be", "Be", "Be", "Be", "Te", "Te", "Te", "Te", "Te", "Te", "Be", "Be", "Be", "Be", "Be", "Be", "Te", "Te", "Te", "Te", "Te", "Te", "Be", "Be", "Be", "Be", "Be", "Be", "Te", "Te", "Te", "Te", "Te", "Te", "Be", "Be", "Be", "Be", "Be", "Be", "Te", "Te", "Te", "Te", "Te", "Te", "Pd", "Sn", "Sn", "Sn", "Sn", "Pd", "Pd", "Pd", "Pd", "Pd", "Pd", "Pd", "Pd", "Sn", "Sn", "Sn", "Sn", "Sn", "Sn", "Sn", "Sn", "Pd", "Pd", "Pd", "Pd", "Pd", "Pd", "Pd", "Pd", "Sn", "Sn", "Sn", "Sn", "Sn", "Sn", "Sn", "Sn", "Pd", "Pd", "Pd", "Pd", "Pd", "Pd", "Pd", "Pd", "Sn", "Sn", "Sn", "Sn"], "cartesian_positions_angstrom": [[2.17, 1.241, -14.814], [6.229, 6.851, -14.897], [6.207, 0.681, -14.654], [2.251, 7.73, -14.462], [0.551, 5.631, -13.992], [4.435, 2.619, -13.968], [0.333, 11.925, -13.273], [4.677, 8.752, -13.827], [-0.055, 2.664, -13.917], [3.932, 5.722, -13.892], [4.014, 11.838, -13.338], [-0.138, 8.329, -13.333], [2.246, 3.913, -12.882], [6.194, 4.392, -12.952], [0.081, 10.091, -11.352], [4.097, 9.918, -11.443], [7.937, 6.36, -11.323], [4.077, 1.711, -11.341], [3.888, 6.247, -11.202], [8.062, 1.819, -11.296], [2.087, 9.986, -9.995], [6.043, 10.051, -9.987], [5.922, 6.077, -9.897], [2.058, 1.928, -9.919], [1.923, 6.023, -9.857], [6.044, 1.943, -9.907], [6.011, 4.008, -8.555], [1.981, 3.971, -8.528], [2.046, 11.958, -8.49], [6.033, 11.984, -8.472], [6.0, 8.068, -8.479], [1.991, 8.036, -8.469], [4.0, 8.028, -7.063], [0.032, 11.99, -7.071], [7.996, 3.983, -7.095], [4.002, 4.006, -7.114], [4.026, 11.999, -7.061], [-0.007, 8.029, -7.059], [4.006, 2.011, -5.674], [4.005, 6.002, -5.678], [4.004, 10.012, -5.643], [0.001, 1.995, -5.668], [-0.001, 5.997, -5.677], [0.002, 10.01, -5.642], [6.004, 10.006, -4.245], [6.004, 2.001, -4.245], [6.004, 6.004, -4.245], [2.001, 10.006, -4.245], [2.001, 2.001, -4.245], [2.001, 6.004, -4.245], [6.004, 12.007, -2.83], [6.004, 4.002, -2.83], [6.004, 8.005, -2.83], [2.001, 12.007, -2.83], [2.001, 4.002, -2.83], [2.001, 8.005, -2.83], [0.0, 8.005, -1.415], [0.0, 0.0, -1.415], [0.0, 4.002, -1.415], [4.002, 8.005, -1.415], [4.002, 0.0, -1.415], [4.002, 4.002, -1.415], [0.0, 10.006, 0.0], [0.0, 2.001, 0.0], [0.0, 6.004, 0.0], [4.002, 10.006, 0.0], [4.002, 2.001, 0.0], [4.002, 6.004, 0.0], [2.001, 6.004, 1.415], [2.001, 10.006, 1.415], [2.001, 2.001, 1.415], [6.004, 6.004, 1.415], [6.004, 10.006, 1.415], [6.004, 2.001, 1.415], [2.001, 8.005, 2.83], [2.001, 12.007, 2.83], [2.001, 4.002, 2.83], [6.004, 8.005, 2.83], [6.004, 12.007, 2.83], [6.004, 4.002, 2.83], [4.002, 4.002, 4.245], [4.002, 8.005, 4.245], [4.002, 0.0, 4.245], [8.005, 4.002, 4.245], [8.005, 8.005, 4.245], [8.005, 0.0, 4.245], [4.0, 6.011, 5.67], [3.999, 9.997, 5.656], [4.005, 1.999, 5.655], [-0.006, 6.013, 5.666], [-0.006, 10.004, 5.664], [8.004, 1.997, 5.661], [2.001, 9.996, 7.074], [2.006, 1.99, 7.07], [1.993, 6.02, 7.086], [6.001, 1.981, 7.077], [6.002, 6.037, 7.095], [5.992, 9.996, 7.085], [2.024, -0.012, 8.478], [6.009, 4.005, 8.466], [1.976, 8.013, 8.523], [2.01, 4.0, 8.482], [5.988, 11.988, 8.493], [5.983, 8.026, 8.546], [0.008, 11.922, 9.858], [3.964, 8.065, 9.971], [8.0, 3.96, 9.866], [4.03, 4.035, 9.885], [4.008, 11.991, 9.959], [-0.024, 8.04, 9.981], [8.003, 1.917, 11.216], [3.933, 6.008, 11.307], [4.002, 2.063, 11.293], [7.987, 5.939, 11.313], [3.811, 10.049, 11.426], [0.161, 10.032, 11.399], [5.997, 9.927, 12.92], [6.09, 0.834, 13.254], [5.972, 7.145, 13.264], [1.789, 1.146, 13.489], [1.829, 7.158, 13.488], [-0.109, 5.435, 14.184], [4.08, 2.385, 14.116], [0.028, 11.262, 14.289], [3.948, 8.572, 14.393], [3.823, 11.408, 14.219], [7.782, 2.374, 14.886], [7.845, 8.43, 14.872], [3.886, 5.588, 14.211], [1.97, 3.935, 15.172], [5.817, 4.098, 15.314], [1.971, 9.958, 15.597], [5.845, 10.108, 15.633], [-0.097, 0.491, 16.716], [-0.133, 6.468, 16.656], [3.912, 1.018, 16.442], [3.92, 7.033, 16.569], [6.077, 2.371, 17.518], [6.195, 8.361, 17.664], [2.136, 5.29, 17.616], [2.201, 11.418, 17.882], [5.608, 11.451, 17.94], [5.645, 5.305, 17.778], [1.716, 2.373, 17.495], [1.563, 8.327, 17.735], [3.873, 3.501, 18.735], [3.881, 9.438, 18.755], [-0.092, 3.976, 18.715], [-0.104, 10.209, 18.884], [1.819, 1.055, 19.992], [1.922, 6.654, 19.936], [5.904, 1.159, 20.028], [5.821, 6.953, 19.951], [-0.093, 2.568, 21.103], [-0.02, 8.284, 20.735], [4.018, 5.246, 20.864], [3.922, 11.412, 20.581], [7.841, 11.652, 21.385], [7.704, 5.326, 21.077], [3.788, 2.468, 21.289], [3.773, 8.199, 21.302], [5.842, 3.841, 22.62], [5.893, 9.82, 21.846], [1.858, 4.179, 22.27], [1.876, 9.98, 21.904]]}}], "notes_on_the_results": {"notes": ["in cells 1, 2 and 3 the two interfaces together are rich in the semiconductor's anions, as the search could choose among a face's endings and add atoms; a real contact with fewer to draw on could have another barrier", "the search could add or remove atoms at the chemical potentials given, as if from a reservoir, and the interface energy includes what that gained; had the two crystals been their only source, with pure elements left over, the same cells would give 1.25 J/m², or less if those elements reacted in turn"]}, "run_times": ["structure search with the learned potential PET-MAD, 3 runs (148 to 165 atoms): 462 to 754 s each on 16 vCPUs (AMD EPYC, Intel Xeon).", "r²SCAN relaxation in our DFT code, 3 runs (148 to 165 atoms): 191 to 258 s each on 16 vCPUs (AMD EPYC, Intel Xeon).", "r²SCAN single point in our DFT code (165 atoms): 1,292 s on 16 vCPUs (Intel Xeon).", "r²SCAN single point in our DFT code (148 atoms): 217 s on 60 vCPUs (Intel Xeon).", "r²SCAN single point in our DFT code (165 atoms): 252 s on 16 vCPUs (AMD EPYC)."]}